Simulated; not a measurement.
{"title": "On LaF₃(0001), Al(C₂H₅)₃ hands one C₂H₅ to one La atom, and leaves with one of the surface's halogen atoms", "sort": "barrier of a ligand exchange", "process": "A model of a step in thermal atomic layer etching. Materials and reagents are varied systematically, so this pair needn't be a known or workable etch.", "equation": "F* + Al(C₂H₅)₃ → C₂H₅* + AlF(C₂H₅)₂", "notation": "A star marks what is bound to the surface. Each gas is the one written molecule, though some would condense or form dimers, as those of Al and Ga do strongly.", "surface": "LaF₃(0001). The reacting atom is one of the top La atoms, chosen for its low coordination. It starts with 9 F as neighbours, of which no F is terminal. Only paths that hand the ligand to that atom were searched.", "series": [{"series": "On fluorides and fluorinated surfaces, Al(C₂H₅)₃ hands one C₂H₅ to a metal atom, and leaves with one of the surface's halogen atoms", "what_changes": "the surface", "here": "LaF₃(0001)"}, {"series": "On LaF₃(0001), AlL₃ hands one L to one La atom, and leaves with one of the surface's halogen atoms", "what_changes": "the ligand L", "here": "C₂H₅"}], "method": {"slab": "The slab was cut from the crystal, at r²SCAN+rVV10's lattice, as a stoichiometric and nonpolar one whose ending the learned potential PET-MAD chose. Both its sides were relaxed in r²SCAN+rVV10 before its lowest atoms were held. For this record DFT relaxed all but the 24 held atoms of the slab's 108 (La₂₇F₈₁), in a periodic cell of 12.39 by 12.39 Å at 60° (1.33 nm²) that is 27.5 Å high.", "dft": "Plane-wave PAW DFT, with a cutoff of 570 eV (around which the plane waves fade out), the Γ point alone, Gaussian smearing of 0.02 eV and a dipole correction. Each gas is one molecule in a box, at the same cutoff. Structures were converged on r²SCAN+rVV10's own forces, to 0.03 eV/Å unless a doubt says otherwise, by our optimiser, in which a learned potential only chooses the next point. Each energy is then a single point with a search for lower electronic states, magnetic ones included. The values in HSE06-D3(BJ), rev-vdW-DF2, RPBE and ωB97M-V are such single points on r²SCAN+rVV10's structures, and not those methods' own minima or saddles. RPBE has no dispersion term, so can put a state that dispersion binds, as it does a large adsorbed molecule, far too high.", "search": "Paths were searched with the potential PET-MAD (PET-MAD-S 1.6, learned from r²SCAN without spin), with D3(BJ) added. From 48 choices of reacting atoms it relaxed 263 poses with the bonds half made, tried to climb from 66 of them to saddles, and drove the bonds from 20 other starts, and found 44 paths, repeats included. The choices were of these sorts: Al goes to a bridging F of the same La atom; Al goes to a bridging F that isn't bonded to that La atom. 6 of the lowest paths were then tried in DFT. The record gives one that runs downhill from the gas if there is one, and otherwise the lowest, preferring those without side reactions. Each saddle has a negative curvature in DFT, and was followed down on both sides. A lower path, or another reaction altogether, may exist. Any barrier between the gas and the path's start wasn't searched for in DFT. Where a path's products lie above its saddle, it was ranked mostly by their energy in the potential. The potential also searched for deeper bound states, from about 30 starts in which the ligand had already passed. In r²SCAN+rVV10, none had a rise to the products over 0.1 eV above the path's largest.", "zero_point_terms": "They are harmonic, from the vibrations of 18 atoms at and around the reacting bonds, with all the others held. None is given for a value whose free molecule isn't wholly among those atoms.", "warnings": "The optimiser's points go through the program's interface for dynamics, which can warn of a trajectory's energy whenever the search jumps to an unrelated structure. A real change of electronic state at a given structure shows against its single point, and is then listed as a doubt."}, "known_errors": ["This sort missed our check against the temperatures at which chlorosilanes begin to exchange Cl for F on fluoride powders, which tests only an order. Over 14 cases, the path's highest point over the free reagent in r²SCAN+rVV10 put 16 of 22 like pairs (73%) in the measured order, where the mark was 75% and chance gives 50%. No other reagent or sort of surface was tested. Si(CH₃)₄, which doesn't react, lay above SiCl₄ on 5 of the 5 fluorides that have both values, where the mark was 5 of 6. No single step's measured barrier was found.", "A search with twice the effort and another seed led DFT to a highest saddle or a product over 0.1 eV lower in 8 of 28 repeated cases (by up to 1.19 eV), and to another sort of outcome in 3. On bare oxides alone, it found a lower one in 4 of 7. A finer k-mesh changed 14 cases' energies by 0.003 eV on average (0.4% of their mean size), and by at most 0.01.", "Molecules and crystals passed our check of the changes between like cases, against measured or tabulated enthalpies, which include the vibrations that these energies lack. r²SCAN+rVV10's mean errors, with their shares of the enthalpies' mean size, were 0.17 eV (5%) for 19 sublimations of halides, 0.10 eV (9%) for 13 gaseous dimers and adducts, 0.31 eV (33%) for 9 gas reactions that each exchange two to four F for Cl (half of it from InF₃ alone) and 0.33 eV (35%) for 4 reactions that form gaseous acetylacetonates. In the first two groups its values mostly lie above the enthalpies. On r²SCAN+rVV10's structures the four shares were 4, 8, 50 and 52% in HSE06-D3(BJ); 11, 10, 39 and 46% in rev-vdW-DF2; 43, 42, 41 and 53% in RPBE; 4, 5, 35 and 24% in ωB97M-V.", "Energies are electronic ones, extrapolated to no smearing, with no zero-point, thermal or entropy terms and no spin–orbit coupling. They hold for this slab and coverage, and the slab's size wasn't varied for this case."], "reacting_bonds": {"site_and_mechanism": "Al goes to a bridging F that isn't bonded to that La atom", "bonds_to_form": ["C110–La27", "Al109–F97"], "bonds_to_break": ["Al109–C110"]}, "outcome": "One saddle was found on the path. The step's largest rise is from the adsorbed complex to the products apart.", "values": [{"quantity": "barrier", "definition": "The energy of the saddle less that of the adsorbed complex. The path itself starts 0.06 eV above the latter, and no barrier between those two was calculated.", "eV": {"r²SCAN+rVV10": 1.58, "HSE06-D3(BJ)": 1.63, "rev-vdW-DF2": 1.54, "RPBE": 1.73, "ωB97M-V": 1.61}, "agreement": "The slab's 4 methods with dispersion span 0.09 eV, or 6% of r²SCAN+rVV10's value.", "zero_point_term_to_add_eV": {"r²SCAN+rVV10": -0.03}}, {"quantity": "saddle's energy from the gas", "definition": "The energy of the saddle less that of the reactants apart. It's negative where the saddle lies below the gas's level.", "eV": {"r²SCAN+rVV10": -0.12, "HSE06-D3(BJ)": -0.15, "rev-vdW-DF2": 0.19, "RPBE": 1.73, "ωB97M-V": -0.1}, "agreement": "The slab's 4 methods with dispersion disagree on the sign, and span 0.34 eV, at least twice the size of r²SCAN+rVV10's value. RPBE, without dispersion, has the opposite sign to r²SCAN+rVV10."}, {"quantity": "reverse barrier", "definition": "The energy of the saddle less that of the path's end.", "eV": {"r²SCAN+rVV10": 0.38, "HSE06-D3(BJ)": 0.44, "rev-vdW-DF2": 0.38, "RPBE": 0.62, "ωB97M-V": 0.31}, "agreement": "The slab's 4 methods with dispersion span 0.13 eV, or 34% of r²SCAN+rVV10's value.", "zero_point_term_to_add_eV": {"r²SCAN+rVV10": 0.01}}, {"quantity": "largest rise", "definition": "Each method's own largest rise from one state to a later one, between the reactants and the products, among the states that it calculated. In r²SCAN+rVV10 it's from the adsorbed complex to the products apart.", "eV": {"r²SCAN+rVV10": 2.54, "HSE06-D3(BJ)": 2.59, "rev-vdW-DF2": 2.2, "RPBE": 1.73, "ωB97M-V": 2.54}, "agreement": "The slab's 4 methods with dispersion span 0.39 eV, or 15% of r²SCAN+rVV10's value."}, {"quantity": "adsorption energy", "definition": "The energy of the adsorbed complex less that of the reactants apart. It's negative where the gas binds. That state is a chemically bound adduct, with Al109–F98 formed. Only places near the reacting sites were searched.", "eV": {"r²SCAN+rVV10": -1.7, "HSE06-D3(BJ)": -1.78, "rev-vdW-DF2": -1.35, "RPBE": 0.01, "ωB97M-V": -1.7}, "agreement": "The slab's 4 methods with dispersion agree on the sign, and span 0.43 eV, or 25% of r²SCAN+rVV10's value."}, {"quantity": "reaction energy", "definition": "The energy of the products apart less that of the reactants apart. It's negative where the step releases energy. The surface after was relaxed from this path's end, and may not be in its lowest form.", "eV": {"r²SCAN+rVV10": 0.83, "HSE06-D3(BJ)": 0.81, "rev-vdW-DF2": 0.86, "RPBE": 1.2, "ωB97M-V": 0.84}, "agreement": "The slab's 4 methods with dispersion agree on the sign, and span 0.05 eV, or 6% of r²SCAN+rVV10's value. RPBE, without dispersion, has the same sign as r²SCAN+rVV10."}, {"quantity": "reaction energy before anything leaves", "definition": "The energy of the path's end less that of the reactants apart.", "eV": {"r²SCAN+rVV10": -0.5, "HSE06-D3(BJ)": -0.58, "rev-vdW-DF2": -0.19, "RPBE": 1.11, "ωB97M-V": -0.41}, "agreement": "The slab's 4 methods with dispersion agree on the sign, and span 0.39 eV, or 78% of r²SCAN+rVV10's value. RPBE, without dispersion, has the opposite sign to r²SCAN+rVV10."}, {"quantity": "desorption energy of what leaves", "definition": "The energy of the products apart less that of the path's end. It includes the surface's relaxation afterwards, and no barrier to it was searched for.", "eV": {"r²SCAN+rVV10": 1.33, "HSE06-D3(BJ)": 1.4, "rev-vdW-DF2": 1.05, "RPBE": 0.08, "ωB97M-V": 1.25}, "agreement": "The slab's 4 methods with dispersion agree on the sign, and span 0.35 eV, or 26% of r²SCAN+rVV10's value. RPBE, without dispersion, has the same sign as r²SCAN+rVV10."}, {"quantity": "reaction energy once the surface has settled", "definition": "The same equation's energy, with the surface after in the lowest form that a separate search found for the ligand on that atom. It was relaxed by DFT, at a cutoff of 570 eV throughout, and no path to it was calculated. This record's doubts don't cover that form.", "eV": {"r²SCAN+rVV10": 0.74, "rev-vdW-DF2": 0.76, "RPBE": 1.1, "HSE06-D3(BJ)": 0.72, "ωB97M-V": 0.77}, "agreement": "The slab's 4 methods with dispersion agree on the sign, and span 0.05 eV, or 7% of r²SCAN+rVV10's value. RPBE, without dispersion, has the same sign as r²SCAN+rVV10."}], "rate_constants": {"about": "log₁₀ of rates in s⁻¹ over one saddle at one site, by harmonic transition-state theory. Each takes its method's energies, and r²SCAN+rVV10's quantum vibrations of the atoms that the zero-point terms cover, with those under 50 cm⁻¹ raised to that. The spread is that of the methods with dispersion. It isn't the whole error, since tunnelling, other paths, anharmonic motion and the other atoms' entropy are left out. None is given where a barrier is too low for the theory, or from a molecule that the method binds by under 3kT. They haven't been checked against measurements, and aren't rates of growth or etching.", "tables": [{"of": "From the adsorbed complex over the saddle. The molecule can desorb instead, so this doesn't rank gases by how readily they react. The products lie above this saddle, so the whole step can be far slower.", "rates": [{"celsius": 150, "log10_per_second": {"r²SCAN+rVV10": -6.2, "HSE06-D3(BJ)": -6.8, "rev-vdW-DF2": -5.7, "RPBE": null, "ωB97M-V": -6.5}, "spread_in_decades": 1.1}, {"celsius": 250, "log10_per_second": {"r²SCAN+rVV10": -2.7, "HSE06-D3(BJ)": -3.1, "rev-vdW-DF2": -2.2, "RPBE": null, "ωB97M-V": -2.9}, "spread_in_decades": 0.9}, {"celsius": 350, "log10_per_second": {"r²SCAN+rVV10": -0.2, "HSE06-D3(BJ)": -0.6, "rev-vdW-DF2": 0.1, "RPBE": null, "ωB97M-V": -0.4}, "spread_in_decades": 0.7}]}, {"of": "Backwards from the path's end over the saddle. The molecule can desorb instead, so this doesn't rank gases by how readily they react.", "rates": [{"celsius": 150, "log10_per_second": {"r²SCAN+rVV10": 7.6, "HSE06-D3(BJ)": 6.9, "rev-vdW-DF2": 7.6, "RPBE": null, "ωB97M-V": 8.4}, "spread_in_decades": 1.5}, {"celsius": 250, "log10_per_second": {"r²SCAN+rVV10": 8.5, "HSE06-D3(BJ)": 7.9, "rev-vdW-DF2": 8.5, "RPBE": null, "ωB97M-V": 9.1}, "spread_in_decades": 1.2}, {"celsius": 350, "log10_per_second": {"r²SCAN+rVV10": 9.1, "HSE06-D3(BJ)": 8.6, "rev-vdW-DF2": 9.1, "RPBE": null, "ωB97M-V": 9.6}, "spread_in_decades": 1.0}]}]}, "notes": ["The potential also found a route to the products apart with no saddle, whose top it puts at +0.5 eV, so the gas may be able to leave without crossing this one.", "The bond Al109–F97 is already made at the path's start, so the reagent is chemically bound there, and any barrier to that bond's forming is unknown."], "states": {"about": "All of these are r²SCAN+rVV10's, unless a key names another method. An atom's number is its place in the cell, and a bonded neighbour is any atom within about 1.3 times the sum of the covalent radii, which at a saddle can be a mere contact. Energies count from the surface before the step, with any arriving gas far away. An imaginary wavenumber is from DFT's curvature along a direction that the optimiser's model gave, so its size is a lower limit. Stiff vibrations are the harmonic ones above 1300 cm⁻¹, of the atoms around the reacting bonds alone. A slab's gap and edges are those of the whole thin slab at its k-points, surface states and underside included, so they aren't the material's own. Where a molecule has no bound empty level, its LUMO is a state of its box. The dipole is the whole cell's, and is positive where its positive end is on top.", "in_order": [{"state": "the surface before the step", "is": "a minimum", "bonded_neighbours_Å": {"La27": "9 F at 2.37 to 2.97", "F97": "La22 2.37, La5 2.42"}, "bader_charges_e": {"La27": 2.39, "F97": -0.79}, "gap_eV": {"r²SCAN+rVV10": 6.93, "HSE06-D3(BJ)": 9.03}, "band_edges_from_the_vacuum_eV": {"r²SCAN+rVV10": {"highest_filled": -8.97, "lowest_empty": -2.04}, "HSE06-D3(BJ)": {"highest_filled": -10.03, "lowest_empty": -1.0}}, "dipole_e_Å": 0.01}, {"state": "the arriving gas", "is": "a molecule of AlC₆H₁₅", "lengths_Å": {"Al109–C110": 1.96}, "bonded_neighbours_Å": {"Al109": "C124 1.96, C110 1.96, C117 1.96", "C110": "H113 1.10, H112 1.10, C111 1.53, Al109 1.96"}, "bader_charges_e": {"Al109": 2.32, "C110": -0.7}, "homo_lumo_gap_eV": {"r²SCAN+rVV10": 5.06, "HSE06-D3(BJ)": 5.73}}, {"state": "the adsorbed complex", "is": "a minimum off the path, the lowest that was found with the gas whole, which may lie at another site", "energy_eV": -1.7, "lengths_Å": {"Al109–C110": 1.99, "Al109–F98": 1.84, "H113–La19": 2.69}, "bonded_neighbours_Å": {"La19": "9 F at 2.40 to 2.96, C110 3.16", "F98": "Al109 1.84, La7 2.49, La27 2.56", "Al109": "F98 1.84, C124 1.97, C110 1.99, C117 1.99", "C110": "H112 1.10, H113 1.10, C111 1.54, Al109 1.99, La19 3.16", "H113": "C110 1.10"}, "bader_charges_e": {"La19": 2.38, "F98": -0.88, "Al109": 2.42, "C110": -0.65, "H113": -0.07, "sum over the atoms from the gas": 0.1}, "gap_eV": {"r²SCAN+rVV10": 3.42, "HSE06-D3(BJ)": 5.11}, "dipole_e_Å": -0.21, "other_bonds_since_the_reactants": "La19–C110, La27–C117 and F98–Al109 formed"}, {"state": "the path's start", "is": "a minimum", "energy_eV": -1.65, "lengths_Å": {"C110–La27": 3.57, "Al109–F97": 1.84, "Al109–C110": 2.0}, "other_bonds_since_the_reactants": "La14–F96 and La22–C117 formed"}, {"state": "the saddle", "is": "a saddle", "energy_eV": -0.12, "lengths_Å": {"C110–La27": 2.62, "Al109–F97": 1.8, "Al109–C110": 2.6}, "angles_deg": {"Al109–C110–La27": 94, "C110–Al109–F97": 77}, "imaginary_wavenumber_per_cm": 177, "bonded_neighbours_Å": {"La27": "8 F at 2.45 to 2.93, C110 2.62, C111 3.10", "F97": "Al109 1.80, La5 2.53, La22 2.67, La27 2.75", "Al109": "F97 1.80, F96 2.09, C124 1.96, C117 1.97", "C110": "H113 1.10, H112 1.11, C111 1.54, La27 2.62"}, "bader_charges_e": {"La27": 2.3, "F97": -0.89, "Al109": 2.43, "C110": -0.49}, "gap_eV": {"r²SCAN+rVV10": 2.89, "HSE06-D3(BJ)": 4.58}, "dipole_e_Å": -0.04, "other_bonds_since_the_reactants": "La15–F99, La27–C111 and F96–Al109 formed, and La3–F96, La5–F83, La15–F36, La27–F75 and La27–F84 parted"}, {"state": "the path's end", "is": "a minimum", "energy_eV": -0.5, "lengths_Å": {"C110–La27": 2.51, "Al109–F97": 1.79, "Al109–C110": 3.82}, "bonded_neighbours_Å": {"La27": "8 F at 2.45 to 3.02, C110 2.51", "F97": "Al109 1.79, La5 2.57, La22 2.65", "Al109": "F97 1.79, F96 1.82, C124 1.95, C117 1.98", "C110": "H113 1.10, H112 1.10, C111 1.53, La27 2.51"}, "bader_charges_e": {"La27": 2.24, "F97": -0.88, "Al109": 2.45, "C110": -0.37}, "gap_eV": {"r²SCAN+rVV10": 1.85, "HSE06-D3(BJ)": 3.62}, "dipole_e_Å": -0.21, "other_bonds_since_the_reactants": "La15–F99 and F96–Al109 formed, and La15–F36 and La27–F84 parted"}, {"state": "the surface after the step", "is": "a minimum", "lengths_Å": {"C110–La27": 3.6}, "bonded_neighbours_Å": {"La27": "9 F at 2.39 to 2.96, C111 3.14", "C110": "H112 1.11, H113 1.11, C111 1.54, La22 2.82, La5 2.89"}, "bader_charges_e": {"La27": 2.38, "C110": -0.43}, "gap_eV": {"r²SCAN+rVV10": 3.5, "HSE06-D3(BJ)": 5.03}, "band_edges_from_the_vacuum_eV": {"r²SCAN+rVV10": {"highest_filled": -5.49, "lowest_empty": -1.99}, "HSE06-D3(BJ)": {"highest_filled": -6.02, "lowest_empty": -0.99}}, "dipole_e_Å": 0.04, "other_bonds_since_the_reactants": "La5–C110, La5–H112, La22–C110, La22–H113 and La27–C111 formed"}, {"state": "the leaving gas", "is": "a molecule of AlC₄H₁₀F", "lengths_Å": {"Al109–F97": 1.66}, "stiff_vibrations_per_cm": [1430, 1433, 2991, 2996, 3014, 3028], "bonded_neighbours_Å": {"F97": "Al109 1.66", "Al109": "F97 1.66, C117 1.95, C124 1.95"}, "bader_charges_e": {"F97": -0.89, "Al109": 2.39}, "homo_lumo_gap_eV": {"r²SCAN+rVV10": 5.49, "HSE06-D3(BJ)": 6.04}}]}, "structures": {"about": "Positions in Å of the reacting groups and the atoms that hold them, with the vacuum along +z. The minima and saddles are r²SCAN+rVV10's. The slab is periodic in its plane, so two bonded atoms may be printed a cell apart.", "the path's start": "La5 2.16 6.07 14.46; La22 6.26 6.07 14.52; La27 4.03 2.32 14.48; F96 5.99 8.54 15.54; F97 4.17 5.30 15.81; Al109 4.62 5.09 17.58; C110 4.74 3.12 17.89; C111 6.17 2.57 18.01; H112 4.16 2.48 17.21; H113 4.22 2.94 18.85; H114 6.69 3.03 18.86; H115 6.77 2.82 17.13; H116 6.21 1.49 18.14; C117 6.42 5.96 17.55; C118 6.84 6.15 19.03; H119 6.44 6.96 17.10; H120 7.22 5.37 17.07; H121 7.83 6.60 19.13; H122 6.87 5.20 19.57; H123 6.14 6.80 19.55; C124 3.16 5.99 18.55; C125 1.76 5.69 17.99; H126 3.30 7.08 18.60; H127 3.20 5.65 19.60; H128 1.55 6.32 17.12; H129 0.95 5.91 18.69; H130 1.64 4.64 17.69", "the saddle": "La5 1.92 6.13 14.45; La22 6.18 6.01 14.35; La27 4.16 2.54 14.94; F96 5.23 7.25 16.18; F97 3.97 5.20 15.61; Al109 4.63 5.55 17.24; C110 3.81 3.10 17.47; C111 4.14 1.66 17.91; H112 2.72 3.15 17.29; H113 3.92 3.71 18.38; H114 5.16 1.59 18.29; H115 4.07 0.92 17.11; H116 3.46 1.29 18.69; C117 6.53 5.25 17.66; C118 6.98 3.88 18.18; H119 6.71 6.01 18.44; H120 7.23 5.56 16.87; H121 8.05 3.86 18.42; H122 6.79 3.10 17.44; H123 6.43 3.59 19.08; C124 3.21 6.25 18.40; C125 1.77 6.01 17.90; H126 3.35 7.32 18.56; H127 3.33 5.78 19.38; H128 1.49 6.75 17.16; H129 1.02 6.11 18.70; H130 1.62 5.01 17.48", "the path's end": "La5 2.02 6.09 14.45; La22 6.19 5.99 14.35; La27 4.16 2.40 14.82; F96 5.30 7.87 16.10; F97 4.08 5.61 15.91; Al109 4.78 6.57 17.26; C110 3.72 2.90 17.24; C111 4.00 1.69 18.12; H112 2.64 3.11 17.24; H113 4.19 3.79 17.67; H114 5.08 1.55 18.27; H115 3.63 0.76 17.67; H116 3.54 1.74 19.12; C117 6.58 5.86 17.64; C118 6.73 4.49 18.32; H119 6.95 6.64 18.33; H120 7.33 5.91 16.83; H121 7.76 4.32 18.65; H122 6.46 3.68 17.64; H123 6.08 4.39 19.19; C124 3.41 6.99 18.58; C125 2.06 6.30 18.32; H126 3.26 8.07 18.65; H127 3.78 6.68 19.56; H128 1.58 6.70 17.42; H129 1.35 6.47 19.13; H130 2.16 5.22 18.20"}, "run_times": ["search for a molecule's low forms with the learned potential OrbMol-v2, 2 runs (16 to 22 atoms): 86 to 101 s each on 8 vCPUs (AMD EPYC).", "search for the step's paths with the learned potential PET-MAD and D3(BJ) (130 atoms): 6,816 s on 16 vCPUs (Intel Xeon).", "r²SCAN+rVV10 relaxation, with the learned potential PET-MAD choosing the steps, 11 runs (108 to 130 atoms): 36 to 267 s each on 16 vCPUs (AMD EPYC, Intel Xeon).", "r²SCAN+rVV10 single point, with a search for lower electronic states, 14 runs (108 to 130 atoms): 63 to 219 s each on 16 vCPUs (AMD EPYC, AMD EPYC 9755, Intel Xeon, Intel Xeon 6975P-C).", "r²SCAN+rVV10 relaxation of a molecule in the DFT code, with the learned potential PET-MAD choosing the steps, 3 runs (16 to 22 atoms): 40 to 105 s each on 8 vCPUs (AMD EPYC, Intel Xeon).", "r²SCAN+rVV10 single point of a molecule in the DFT code, with a search for lower electronic states, 5 runs (16 to 22 atoms): 48 to 114 s each on 8 vCPUs (AMD EPYC, Intel Xeon).", "r²SCAN+rVV10 search for saddles and their ends in the DFT code, with the learned potential PET-MAD choosing the steps (130 atoms): 2,327 s on 16 vCPUs (Intel Xeon).", "rev-vdW-DF2 single point of a molecule in the DFT code, with a search for lower electronic states, 4 runs (16 to 22 atoms): 55 to 99 s each on 8 vCPUs (AMD EPYC, Intel Xeon).", "RPBE single point of a molecule in the DFT code, with a search for lower electronic states, 4 runs (16 to 22 atoms): 22 to 29 s each on 8 vCPUs (AMD EPYC, Intel Xeon).", "HSE06-D3(BJ) single point of a molecule in the DFT code, with a search for lower electronic states (22 atoms): 39 s on 16 vCPUs (AMD EPYC).", "ωB97M-V single point of a molecule in the DFT code, with a search for lower electronic states (22 atoms): 91 s on 16 vCPUs (AMD EPYC).", "HSE06-D3(BJ) single point of a molecule in the DFT code, with a search for lower electronic states (16 atoms): 125 s on 8 vCPUs (Intel Xeon).", "ωB97M-V single point of a molecule in the DFT code, with a search for lower electronic states (16 atoms): 188 s on 8 vCPUs (Intel Xeon).", "rev-vdW-DF2 single point, with a search for lower electronic states, 3 runs (108 to 114 atoms): 46 to 236 s each on 16 vCPUs (AMD EPYC, Intel Xeon).", "RPBE single point, with a search for lower electronic states, 3 runs (108 to 114 atoms): 44 to 81 s each on 16 vCPUs (AMD EPYC, Intel Xeon).", "HSE06-D3(BJ) single point, with a search for lower electronic states (108 atoms): 15 s on one H200.", "ωB97M-V single point, with a search for lower electronic states, 2 runs (108 atoms): 28 to 36 s each on one H200.", "rev-vdW-DF2 single points on 4 structures in the DFT code, with a search for lower electronic states (130 atoms): 470 s on 16 vCPUs (AMD EPYC 9755).", "RPBE single points on 4 structures in the DFT code, with a search for lower electronic states (130 atoms): 280 s on 16 vCPUs (Intel Xeon).", "HSE06-D3(BJ) single points on 4 structures in the DFT code, with a search for lower electronic states (130 atoms): 88 s on one H100.", "ωB97M-V single points on 4 structures in the DFT code, with a search for lower electronic states (130 atoms): 181 s on one H100.", "r²SCAN+rVV10 force constants by finite differences in the DFT code, 5 runs (108 to 130 atoms): 623 to 1,875 s each on 16 vCPUs (Intel Xeon, Intel Xeon 6975P-C).", "r²SCAN+rVV10 force constants by finite differences in the DFT code, 2 runs (16 to 22 atoms): 828 to 1,228 s each on 8 vCPUs (Intel Xeon).", "search for bound states with the learned potential PET-MAD and D3(BJ) (130 atoms): 592 s on 16 vCPUs (AMD EPYC).", "HSE06-D3(BJ) single point, with a search for lower electronic states (108 atoms): 15 s on one H100.", "search for low forms with the learned potential PET-MAD and D3(BJ) (114 atoms): 1,396 s on 16 vCPUs (AMD EPYC).", "HSE06-D3(BJ) single point, with a search for lower electronic states (114 atoms): 1,158 s on 16 vCPUs (Intel Xeon).", "ωB97M-V single point, with a search for lower electronic states (114 atoms): 1,782 s on 16 vCPUs (Intel Xeon).", "r²SCAN+rVV10 relaxation of a molecule in the DFT code, with the learned potential OrbMol-v2 choosing the steps, 2 runs (16 to 22 atoms): 45 to 56 s each on 16 vCPUs (AMD EPYC).", "HSE06-D3(BJ) single point of a molecule in the DFT code, with a search for lower electronic states, 2 runs (16 to 22 atoms): 11 to 19 s each on one H200.", "ωB97M-V single point of a molecule in the DFT code, with a search for lower electronic states, 2 runs (16 to 22 atoms): 24 to 29 s each on one H200."]}